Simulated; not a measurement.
{"formula": "YNiC", "space_group": "P4_2/mmc", "property": "electric field gradients and quadrupole couplings", "method": {"name": "r²SCAN", "program": "our DFT code", "known_error": "In our tests on 74 crystals, 83 quadrupole couplings of various elements lay typically 10% from the measured ones, and within 25% four times in five, though small ones can be far off."}, "notes": ["The gradients are for atoms at rest. Vzz is the tensor's principal value of largest size. A coupling is the size of eQVzz/h, for the isotope's tabulated quadrupole moment Q (Stone, IAEA, INDC(NDS)-0833, 2021).", "The gradient at Ni is less sure than the known error says. In our repeats of gradients over 0.3 × 10²¹ V/m² that passed our other checks, our DFT code's and VASP's sizes differed by over a quarter at 17 of 48 sites of Ni and 12 of 44 of Ir, against 4% of all others."], "caution": "Some of these results are doubtful; see the notes after them.", "values": {"sites": {"Y": {"Vzz_1e21_V_per_m2": -5.04, "asymmetry": 0.0}, "Ni": {"Vzz_1e21_V_per_m2": -4.54, "asymmetry": 0.58, "Vzz_axis": "at right angles to c (towards a neighbouring C)", "isotope": "61Ni", "quadrupole_coupling_size_MHz": 17.8, "highest_NQR_line_MHz": 9.39}, "C": {"Vzz_1e21_V_per_m2": -2.5, "asymmetry": 0.01}}}, "structure": {"cell": {"a": 3.612, "c": 6.947}, "sites": [["Y", "2e", 0, 0, 0.25], ["Ni", "2b", 0.5, 0.5, 0], ["C", "2c", 0, 0.5, 0]], "relaxed_in": "r²SCAN", "starting_structure": "a calculated one, made by putting other elements into a structure from the Materials Project or the Crystallography Open Database and relaxing it with the learned potential PET-OMat"}, "ground_state": {"method": "r²SCAN", "program": "our DFT code", "energy_above_hull_meV_per_atom": 0, "magnetic_order": "none"}, "notes_on_the_results": {"notes": ["By Löwdin's projections, Ni's d orbitals hold 8.69 electrons, and dxy + dx²−y² − (dxz + dyz)/2 − dz² is +0.53, with z along the axis of Vzz. These counts move charge from anions to cations, so they compare only between sites with like neighbours, and to about 0.03 electron. A positive imbalance makes Vzz more positive, but uneven p orbitals, which aren't counted, often outweigh it.", "At Y and C, a coarser mesh of k-points may change the gradient by up to a quarter, or by 0.04 × 10²¹ V/m² where it is small."]}, "run_times": {"this_property": ["Our DFT code, r²SCAN single point with electric field gradients (6 atoms, 4,096 k-points): 9 s on 16 vCPUs (AMD EPYC).", "Our DFT code, r²SCAN single point with electric field gradients (6 atoms, 1,944 k-points): 20 s on 4 vCPUs (AMD EPYC).", "Our DFT code, r²SCAN single point (6 atoms, 968 k-points): 12 s on 4 vCPUs (AMD EPYC).", "Together these used 4.5 vCPU-minutes."]}}